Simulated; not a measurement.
{"formula": "Tl4OBrF", "space_group": "P2_1/m", "property": "electric field gradients and quadrupole couplings", "method": {"name": "r²SCAN+rVV10", "program": "dft", "known_error": "In our tests on 74 crystals, 83 quadrupole couplings of various elements lay typically 10% from the measured ones, and within 25% four times in five, though small ones can be far off."}, "notes": ["The gradients are for atoms at rest. Vzz is the tensor's principal value of largest size. A coupling is the size of eQVzz/h, for the isotope's tabulated quadrupole moment Q (Stone, IAEA, INDC(NDS)-0833, 2021). A site's number counts its element's sites in the structure's order.", "Spin–orbit coupling is left out, which can move the gradients at and beside Tl. In our tests it moved some heavy elements' by next to nothing, and Bi's in Bi₂Se₃ by over half.", "We haven't compared a gradient at Tl1, Tl2 and Tl3 with measurement, so the known error doesn't cover it.", "The remaining notes are on the crystal's structure and ground state.", "The gap in r²SCAN+rVV10 is typically 20 to 30% too narrow, by our tests."], "caution": "The crystal's structure or ground state is in some doubt; see the notes after the results.", "values": {"sites": {"Tl1": {"Vzz_1e21_V_per_m2": -46.6, "asymmetry": 0.55}, "Tl2": {"Vzz_1e21_V_per_m2": -39.2, "asymmetry": 0.35}, "Tl3": {"Vzz_1e21_V_per_m2": -39.2, "asymmetry": 0.12}, "O": {"Vzz_1e21_V_per_m2": -1.22, "asymmetry": 0.56, "isotope": "17O", "quadrupole_coupling_size_MHz": 0.752, "highest_NQR_line_MHz": 0.214}, "Br": {"Vzz_1e21_V_per_m2": -6.58, "asymmetry": 0.14, "Vzz_axis": "towards a neighbouring Tl", "isotope": "79Br", "quadrupole_coupling_size_MHz": 49.1, "highest_NQR_line_MHz": 24.6}, "F": {"Vzz_1e21_V_per_m2": 2.36, "asymmetry": 0.22}}}, "structure": {"cell": {"a": 6.513, "b": 6.953, "c": 8.569, "beta": 103.99}, "sites": [["Tl", "2e", 0.0324, 0.25, 0.4329], ["Tl", "2e", 0.1504, 0.25, 0.8897], ["Tl", "4f", 0.4445, 0.5024, 0.2908], ["O", "2e", 0.3035, 0.25, 0.6627], ["Br", "2e", 0.6827, 0.25, 0.0329], ["F", "2e", 0.8118, 0.25, 0.6323]], "relaxed_in": "r²SCAN+rVV10", "starting_structure": "a calculated one from the Alexandria database"}, "ground_state": {"method": "r²SCAN+rVV10", "program": "dft", "energy_above_hull_meV_per_atom": 64, "magnetic_order": "none"}, "notes_on_the_results": {"notes": ["By Löwdin's projections, Br's p orbital along the axis of Vzz holds 1.82 electrons, and the two across it 1.76 each on average. These counts move charge from anions to cations, so they compare only between sites with like neighbours, and to about 0.03 electron. In our tests an imbalance of under 0.2 electron followed the gradient poorly.", "The remaining notes are on the crystal's structure and ground state.", "The crystal's strongest bonds, judged by their lengths, formed layers before its relaxation, and now form a three-dimensional network."]}, "run_times": {"this_property": ["r²SCAN+rVV10 single point with electric field gradients (14 atoms, 120 k-points): 12 s on 16 vCPUs (Intel Xeon).", "r²SCAN+rVV10 single point (14 atoms, 120 k-points): 17 s on 16 vCPUs (Intel Xeon).", "Together these used 7.7 vCPU-minutes."]}}